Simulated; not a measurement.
{"formula": "K3Tl3NiBr8", "space_group": "R-3m", "property": "relaxed structure and formation energy", "method": {"name": "r²SCAN+U+rVV10 (U = 2.4 eV on Ni)", "program": "our DFT code", "known_error": "On oxides and halides with a U in our tests, it missed measured formation enthalpies by 0.03 eV per atom and volumes by 2% on average. Its competing phases and elements may have used any of our builds. Put on one zero, their energies agreed within 0.13 meV per atom in nine of ten, but about one magnetic run in fifty ended in another state."}, "notes": ["A learned potential took the relaxation's first steps, and DFT finished it. No distortion of lower symmetry was looked for, except any that an order of spins or orbitals brings, so the crystal may be unstable against one.", "The values with spin–orbit coupling rest on a further run, with no atom moved and the spins started along c. All the others leave it out. In our tests on six compounds, our DFT code and VASP differed by 0.01 eV per atom on average in the coupling's effect on the formation energy.", "The hull is built from a list of measured and predicted phases of these elements, in the same method. Most of those were relaxed by a learned potential and then loosely by DFT, which in a few left the potential's cell as it was.", "The energies of the metals with a U, and of O₂, F₂ and Cl₂, each have a shift that is fitted to measured formation enthalpies.", "A label such as Br1 counts that element's sites, in the structure's order.", "The formation energy is relative to bcc K, hcp Tl, Ni's fitted energy and solid Br₂.", "Our list of phases has no other structure of this formula, so none was compared.", "Its gap is called direct or indirect in the zone of the magnetic cell, which is twice as large as the crystal's primitive cell and folds its bands.", "In our tests on five chlorides and bromides, the gap in r²SCAN with a U was up to 1.5 eV too narrow.", "r²SCAN+U+rVV10 can choose the wrong magnetic order, or give one to a crystal that really has none."], "caution": "Some of these results are doubtful; see the notes after them.", "structure": {"cell": {"a": 9.089, "c": 22.697}, "sites": [["K", "9d", 0.5, 0, 0.5], ["Tl", "9e", 0.5, 0, 0], ["Ni", "3b", 0, 0, 0.5], ["Br", "6c", 0, 0, 0.2472], ["Br", "18h", 0.1361, 0.8639, 0.5666]], "relaxed_in": "r²SCAN+U+rVV10 (U = 2.4 eV on Ni)", "before_relaxation": {"source": "a calculated one from the Alexandria database", "space_group": "R-3m", "cell": {"a": 9.319, "c": 23.059}, "sites": [["K", "9d", 0.5, 0, 0.5], ["Tl", "9e", 0.5, 0, 0], ["Ni", "3b", 0, 0, 0.5], ["Br", "6c", 0, 0, 0.2475], ["Br", "18h", 0.1332, 0.8668, 0.5658]]}}, "values": {"formation_energy_eV_per_atom": -1.249, "energy_above_hull_meV_per_atom": 57, "band_gap_eV": 2.33, "gap_is_direct": false, "least_direct_gap_eV": 2.4, "density_g_per_cm3": 4.38, "volume_Å3_per_atom": 36.08, "magnetic_order": "antiferromagnetic", "kind_of_order_is_decided_in_this_method": false, "net_moment_μB_per_formula_unit": 0.0, "formation_energy_with_spin_orbit_eV_per_atom": -1.213, "band_gap_with_spin_orbit_eV": 2.27, "dimensions_of_bonding": 3, "is_polar": false, "nearest_neighbours_Å": {"Ni–Br": 2.62, "K–Br": 3.2, "Tl–Br": 3.27}, "neighbours": {"K": "6 Br (2 at 3.20 and 4 at 3.27 Å) [KBr₆ octahedron, angles 69 to 111°]", "Tl": "6 Br (2 at 3.27 and 4 at 3.32 Å) [TlBr₆ octahedron, angles 68 to 112°]", "Ni": "6 Br at 2.62 Å [NiBr₆ octahedron]", "Br1": "3 K at 3.20 Å and 3 Tl at 3.27 Å", "Br2": "1 Ni at 2.62 Å, 2 K at 3.27 Å and 2 Tl at 3.32 Å"}, "lowest_mixture_of_other_formulas": [{"formula": "KBr", "space_group": "Fm-3m", "share_of_atoms": 0.4, "formation_energy_eV_per_atom": -1.979, "structure_is_from": "the Materials Project"}, {"formula": "TlBr", "space_group": "Pm-3m", "share_of_atoms": 0.4, "formation_energy_eV_per_atom": -0.954, "structure_is_from": "the Materials Project"}, {"formula": "NiBr2", "space_group": "R-3m", "share_of_atoms": 0.2, "formation_energy_eV_per_atom": -0.666, "structure_is_from": "the Materials Project"}], "energy_above_that_mixture_meV_per_atom": 57}, "notes_on_the_results": {"notes": ["Through its 6 Br, Tl shares edges with 4 Tl and 2 Ni. Through its 6 Br, Ni shares edges with 6 Tl. That count leaves out K.", "The magnetic order is undecided, since the lowest states are too close to rank with confidence. The spins lie 9.1 Å or more apart and hardly couple, so they would be paramagnetic at all but the lowest temperatures.", "The gap depends on the order: in r²SCAN+U+rVV10 and on the same k-points, another state, with a net moment of 2.0 μB per formula unit, has a gap that is 0.06 eV narrower.", "Occupations of the d shells' natural orbitals, out of 1 for each spin, with U = 2.4 eV on Ni: Ni, majority 1.00 × 5 and minority 1.00 × 3, 0.17 × 2."]}, "run_times": {"relaxation_and_ground_state": ["The learned potential PET-OMat, first guess at the structure, which DFT may not use (15 atoms): 9 s on 4 vCPUs (Intel Xeon).", "Our DFT code, r²SCAN+U+rVV10 single point, 4 runs (15 atoms): from 8 s (16 k-points, light settings) to 30 s (32 k-points, spin-polarised, light settings) on 4 vCPUs (Intel Xeon), summing to 87 s.", "Our DFT code, r²SCAN+U+rVV10 single point, 3 runs (30 atoms, spin-polarised, light settings): from 14 s (16 k-points) to 21 s (8 k-points) on 16 vCPUs (Intel Xeon), summing to 50 s.", "Our DFT code, r²SCAN+U+rVV10 relaxation, 3 runs (spin-polarised): from 15 s (15 atoms, 16 k-points, 5 steps) to 29 s (30 atoms, 32 k-points, 2 steps) on 16 vCPUs (Intel Xeon), summing to 66 s.", "Our DFT code, r²SCAN+U+rVV10 single point with band energies, 3 runs (30 atoms, spin-polarised): from 35 s (8 k-points, bands at 11 k-points) to 2.1 min (32 k-points, bands at 41 k-points) on 16 vCPUs (Intel Xeon), summing to 4.4 min.", "Our DFT code, r²SCAN+U+rVV10+SOC single point with band energies (30 atoms, 8 k-points, bands at 11 k-points): 2.4 min on 16 vCPUs (Intel Xeon).", "Together these used 2.4 vCPU-hours."]}}